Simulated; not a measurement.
{"series": "Core levels after adsorption of Hf(NEt2)4 on hydroxylated crystalline oxides", "what_changes": "the oxide", "about": "These values are gathered from the members' own records, and the series may have further members that aren't given here. A pair of members is compared in the methods that have both. The methods disagree on it if two put it in opposite orders, each by more than any stated margin, and it's otherwise too close to tell if one is within that margin. Signs are counted likewise. A percentage is null where the mean size is within the margin. Agreement between methods doesn't show that they're right.", "quantities": [{"quantity": "Hf 4f7/2 binding energy from the clean face's vacuum level, in eV", "methods_and_checks": ["Plane-wave PAW DFT in VASP 6.6.1, as the difference of total energies with and without a core hole, corrected on a surface for the hole's periodic images. Each functional takes the same structure, which r²SCAN+rVV10 in our DFT code relaxed, mostly from a learned potential's proposal. Each element's binding energies are tied to one measured line, so the functionals' agreement on their size shows little, and it's their changes between members that test them. The runs have a frozen core, and on our test molecules r²SCAN's 2p shifts of Al, Si, P and S were on average 6 to 7% larger than all-electron PySCF's, by up to 0.6 eV, and some metals' were off by as large a share or more. A small shift whose initial- and final-state parts nearly cancel can be off by a larger one. A member with unlike atoms of an element gives the sort that its note names. Unless the quantity names an element, that atom can be of another element from one member to the next, as the one that binds comes first. Outside metals each face has its own zero, its vacuum level, so a change of binding energy between faces includes that of their potentials, and spectra wouldn't show it as it stands. Members can differ in their site and coverage, and their own records have the known errors."], "members": [{"member": "hydroxylated α-Al₂O₃(0001), with 15.3 bridging OH per nm²", "note": "4f7/2 of Hf in Hf(NEt2)4 (which has no bond to the surface), bonded to 4 N; its sort is unchecked against measurements", "r²SCAN": 19.58, "HSE06": 19.57, "PBEsol": 19.28}, {"member": "α-cristobalite SiO₂(101) with 4.9 single silanols per nm²", "note": "4f7/2 of Hf in Hf(NEt2)4 (which has no bond to the surface), bonded to 4 N; its sort is unchecked against measurements", "r²SCAN": 20.65, "HSE06": 20.66, "PBEsol": 20.35}, {"member": "hydroxylated monoclinic HfO₂(-111), with 2.3 terminal OH and 2.3 bridging OH per nm²", "note": "4f7/2 of Hf in Hf(NEt2)4, bonded to 4 N, and to O of the surface; its sort is unchecked against measurements", "r²SCAN": 19.9, "HSE06": 19.87, "PBEsol": 19.59}], "agreement": {"margin": 0.1, "all methods": {"on_each_member's_sign": {"agree": 3, "disagree": 0}, "on_each_pair's_order": {"agree": 3, "disagree": 0}}, "HSE06 against r²SCAN": {"on_each_member's_sign": {"agree": 3, "disagree": 0}, "on_each_pair's_order": {"agree": 3, "disagree": 0}, "mean_difference": -0.01, "mean_absolute_difference_as_percent_of_the_mean_size": 0.1, "mean_absolute_difference_in_changes_between_members_as_percent_of_their_mean_size": 3.7}, "PBEsol against r²SCAN": {"on_each_member's_sign": {"agree": 3, "disagree": 0}, "on_each_pair's_order": {"agree": 3, "disagree": 0}, "mean_difference": -0.303, "mean_absolute_difference_as_percent_of_the_mean_size": 1.5, "mean_absolute_difference_in_changes_between_members_as_percent_of_their_mean_size": 0.9}}}, {"quantity": "shift from free Hf(NEt2)4's Hf bonded to 4 N, in eV", "methods_and_checks": ["Plane-wave PAW DFT in VASP 6.6.1, as the difference of total energies with and without a core hole, corrected on a surface for the hole's periodic images. Each functional takes the same structure, which r²SCAN+rVV10 in our DFT code relaxed, mostly from a learned potential's proposal. Each element's binding energies are tied to one measured line, so the functionals' agreement on their size shows little, and it's their changes between members that test them. The runs have a frozen core, and on our test molecules r²SCAN's 2p shifts of Al, Si, P and S were on average 6 to 7% larger than all-electron PySCF's, by up to 0.6 eV, and some metals' were off by as large a share or more. A small shift whose initial- and final-state parts nearly cancel can be off by a larger one. A member with unlike atoms of an element gives the sort that its note names. Unless the quantity names an element, that atom can be of another element from one member to the next, as the one that binds comes first. Outside metals each face has its own zero, its vacuum level, so a change of binding energy between faces includes that of their potentials, and spectra wouldn't show it as it stands. Members can differ in their site and coverage, and their own records have the known errors."], "members": [{"member": "hydroxylated α-Al₂O₃(0001), with 15.3 bridging OH per nm²", "note": "4f7/2 of Hf in Hf(NEt2)4 (which has no bond to the surface), bonded to 4 N; counted from free Hf(NEt2)4's Hf bonded to 4 N; its sort is unchecked against measurements", "r²SCAN": -0.47, "HSE06": -0.48, "PBEsol": -0.49}, {"member": "α-cristobalite SiO₂(101) with 4.9 single silanols per nm²", "note": "4f7/2 of Hf in Hf(NEt2)4 (which has no bond to the surface), bonded to 4 N; counted from free Hf(NEt2)4's Hf bonded to 4 N; its sort is unchecked against measurements", "r²SCAN": 0.6, "HSE06": 0.61, "PBEsol": 0.57}, {"member": "hydroxylated monoclinic HfO₂(-111), with 2.3 terminal OH and 2.3 bridging OH per nm²", "note": "4f7/2 of Hf in Hf(NEt2)4, bonded to 4 N, and to O of the surface; counted from free Hf(NEt2)4's Hf bonded to 4 N; its sort is unchecked against measurements", "r²SCAN": -0.15, "HSE06": -0.18, "PBEsol": -0.19}], "agreement": {"margin": 0.1, "all methods": {"on_each_member's_sign": {"agree": 3, "disagree": 0}, "on_each_pair's_order": {"agree": 3, "disagree": 0}}, "HSE06 against r²SCAN": {"on_each_member's_sign": {"agree": 3, "disagree": 0}, "on_each_pair's_order": {"agree": 3, "disagree": 0}, "mean_difference": -0.01, "mean_absolute_difference_as_percent_of_the_mean_size": 4.1, "mean_absolute_difference_in_changes_between_members_as_percent_of_their_mean_size": 3.7}, "PBEsol against r²SCAN": {"on_each_member's_sign": {"agree": 3, "disagree": 0}, "on_each_pair's_order": {"agree": 3, "disagree": 0}, "mean_difference": -0.03, "mean_absolute_difference_as_percent_of_the_mean_size": 7.4, "mean_absolute_difference_in_changes_between_members_as_percent_of_their_mean_size": 1.9}}}, {"quantity": "N 1s binding energy from the clean face's vacuum level, in eV", "methods_and_checks": ["Plane-wave PAW DFT in VASP 6.6.1, as the difference of total energies with and without a core hole, corrected on a surface for the hole's periodic images. Each functional takes the same structure, which r²SCAN+rVV10 in our DFT code relaxed, mostly from a learned potential's proposal. Each element's binding energies are tied to one measured line, so the functionals' agreement on their size shows little, and it's their changes between members that test them. The runs have a frozen core, and on our test molecules r²SCAN's 2p shifts of Al, Si, P and S were on average 6 to 7% larger than all-electron PySCF's, by up to 0.6 eV, and some metals' were off by as large a share or more. A small shift whose initial- and final-state parts nearly cancel can be off by a larger one. A member with unlike atoms of an element gives the sort that its note names. Unless the quantity names an element, that atom can be of another element from one member to the next, as the one that binds comes first. Outside metals each face has its own zero, its vacuum level, so a change of binding energy between faces includes that of their potentials, and spectra wouldn't show it as it stands. Members can differ in their site and coverage, and their own records have the known errors."], "members": [{"member": "hydroxylated α-Al₂O₃(0001), with 15.3 bridging OH per nm²", "note": "1s of N in Hf(NEt2)4 (which has no bond to the surface), bonded to 2 C and Hf; its sort is unchecked against measurements", "r²SCAN": 401.89, "HSE06": 401.93, "PBEsol": 402.05}, {"member": "α-cristobalite SiO₂(101) with 4.9 single silanols per nm²", "note": "1s of N in Hf(NEt2)4 (which has no bond to the surface), bonded to 2 C and Hf; its sort is unchecked against measurements", "r²SCAN": 402.83, "HSE06": 402.88, "PBEsol": 402.99}, {"member": "hydroxylated monoclinic HfO₂(-111), with 2.3 terminal OH and 2.3 bridging OH per nm²", "note": "1s of N in Hf(NEt2)4, bonded to 2 C and Hf; its sort is unchecked against measurements", "r²SCAN": 401.96, "HSE06": 401.97, "PBEsol": 402.12}], "agreement": {"margin": 0.1, "all methods": {"on_each_member's_sign": {"agree": 3, "disagree": 0}, "on_each_pair's_order": {"agree": 2, "disagree": 0, "too_close_to_tell": 1}}, "HSE06 against r²SCAN": {"on_each_member's_sign": {"agree": 3, "disagree": 0}, "on_each_pair's_order": {"agree": 2, "disagree": 0, "too_close_to_tell": 1}, "mean_difference": 0.0333, "mean_absolute_difference_as_percent_of_the_mean_size": 0.0, "mean_absolute_difference_in_changes_between_members_as_percent_of_their_mean_size": 4.3}, "PBEsol against r²SCAN": {"on_each_member's_sign": {"agree": 3, "disagree": 0}, "on_each_pair's_order": {"agree": 2, "disagree": 0, "too_close_to_tell": 1}, "mean_difference": 0.16, "mean_absolute_difference_as_percent_of_the_mean_size": 0.0, "mean_absolute_difference_in_changes_between_members_as_percent_of_their_mean_size": 0.0}}}, {"quantity": "shift from free Hf(NEt2)4's N bonded to 2 C and Hf, in eV", "methods_and_checks": ["Plane-wave PAW DFT in VASP 6.6.1, as the difference of total energies with and without a core hole, corrected on a surface for the hole's periodic images. Each functional takes the same structure, which r²SCAN+rVV10 in our DFT code relaxed, mostly from a learned potential's proposal. Each element's binding energies are tied to one measured line, so the functionals' agreement on their size shows little, and it's their changes between members that test them. The runs have a frozen core, and on our test molecules r²SCAN's 2p shifts of Al, Si, P and S were on average 6 to 7% larger than all-electron PySCF's, by up to 0.6 eV, and some metals' were off by as large a share or more. A small shift whose initial- and final-state parts nearly cancel can be off by a larger one. A member with unlike atoms of an element gives the sort that its note names. Unless the quantity names an element, that atom can be of another element from one member to the next, as the one that binds comes first. Outside metals each face has its own zero, its vacuum level, so a change of binding energy between faces includes that of their potentials, and spectra wouldn't show it as it stands. Members can differ in their site and coverage, and their own records have the known errors."], "members": [{"member": "hydroxylated α-Al₂O₃(0001), with 15.3 bridging OH per nm²", "note": "1s of N in Hf(NEt2)4 (which has no bond to the surface), bonded to 2 C and Hf; counted from free Hf(NEt2)4's N bonded to 2 C and Hf; its sort is unchecked against measurements", "r²SCAN": -0.65, "HSE06": -0.68, "PBEsol": -0.68}, {"member": "α-cristobalite SiO₂(101) with 4.9 single silanols per nm²", "note": "1s of N in Hf(NEt2)4 (which has no bond to the surface), bonded to 2 C and Hf; counted from free Hf(NEt2)4's N bonded to 2 C and Hf; its sort is unchecked against measurements", "r²SCAN": 0.29, "HSE06": 0.26, "PBEsol": 0.25}, {"member": "hydroxylated monoclinic HfO₂(-111), with 2.3 terminal OH and 2.3 bridging OH per nm²", "note": "1s of N in Hf(NEt2)4, bonded to 2 C and Hf; counted from free Hf(NEt2)4's N bonded to 2 C and Hf; its sort is unchecked against measurements", "r²SCAN": -0.58, "HSE06": -0.65, "PBEsol": -0.61}], "agreement": {"margin": 0.1, "all methods": {"on_each_member's_sign": {"agree": 3, "disagree": 0}, "on_each_pair's_order": {"agree": 2, "disagree": 0, "too_close_to_tell": 1}}, "HSE06 against r²SCAN": {"on_each_member's_sign": {"agree": 3, "disagree": 0}, "on_each_pair's_order": {"agree": 2, "disagree": 0, "too_close_to_tell": 1}, "mean_difference": -0.0433, "mean_absolute_difference_as_percent_of_the_mean_size": 8.6, "mean_absolute_difference_in_changes_between_members_as_percent_of_their_mean_size": 4.3}, "PBEsol against r²SCAN": {"on_each_member's_sign": {"agree": 3, "disagree": 0}, "on_each_pair's_order": {"agree": 2, "disagree": 0, "too_close_to_tell": 1}, "mean_difference": -0.0333, "mean_absolute_difference_as_percent_of_the_mean_size": 6.6, "mean_absolute_difference_in_changes_between_members_as_percent_of_their_mean_size": 1.1}}}, {"quantity": "C 1s binding energy from the clean face's vacuum level, in eV", "methods_and_checks": ["Plane-wave PAW DFT in VASP 6.6.1, as the difference of total energies with and without a core hole, corrected on a surface for the hole's periodic images. Each functional takes the same structure, which r²SCAN+rVV10 in our DFT code relaxed, mostly from a learned potential's proposal. Each element's binding energies are tied to one measured line, so the functionals' agreement on their size shows little, and it's their changes between members that test them. The runs have a frozen core, and on our test molecules r²SCAN's 2p shifts of Al, Si, P and S were on average 6 to 7% larger than all-electron PySCF's, by up to 0.6 eV, and some metals' were off by as large a share or more. A small shift whose initial- and final-state parts nearly cancel can be off by a larger one. A member with unlike atoms of an element gives the sort that its note names. Unless the quantity names an element, that atom can be of another element from one member to the next, as the one that binds comes first. Outside metals each face has its own zero, its vacuum level, so a change of binding energy between faces includes that of their potentials, and spectra wouldn't show it as it stands. Members can differ in their site and coverage, and their own records have the known errors."], "members": [{"member": "hydroxylated α-Al₂O₃(0001), with 15.3 bridging OH per nm²", "note": "1s of C in Hf(NEt2)4 (which has no bond to the surface), bonded to 2 H, N and C; its sort is unchecked against measurements", "r²SCAN": 289.93, "HSE06": 289.97, "PBEsol": 289.91}, {"member": "α-cristobalite SiO₂(101) with 4.9 single silanols per nm²", "note": "1s of C in Hf(NEt2)4 (which has no bond to the surface), bonded to 2 H, N and C; its sort is unchecked against measurements", "r²SCAN": 291.0, "HSE06": 291.05, "PBEsol": 290.99}, {"member": "hydroxylated monoclinic HfO₂(-111), with 2.3 terminal OH and 2.3 bridging OH per nm²", "note": "1s of C in Hf(NEt2)4, bonded to 2 H, N and C; its sort is unchecked against measurements", "r²SCAN": 290.21, "HSE06": 290.22, "PBEsol": 290.21}], "agreement": {"margin": 0.1, "all methods": {"on_each_member's_sign": {"agree": 3, "disagree": 0}, "on_each_pair's_order": {"agree": 3, "disagree": 0}}, "HSE06 against r²SCAN": {"on_each_member's_sign": {"agree": 3, "disagree": 0}, "on_each_pair's_order": {"agree": 3, "disagree": 0}, "mean_difference": 0.0333, "mean_absolute_difference_as_percent_of_the_mean_size": 0.0, "mean_absolute_difference_in_changes_between_members_as_percent_of_their_mean_size": 3.7}, "PBEsol against r²SCAN": {"on_each_member's_sign": {"agree": 3, "disagree": 0}, "on_each_pair's_order": {"agree": 3, "disagree": 0}, "mean_difference": -0.01, "mean_absolute_difference_as_percent_of_the_mean_size": 0.0, "mean_absolute_difference_in_changes_between_members_as_percent_of_their_mean_size": 1.9}}}, {"quantity": "shift from free Hf(NEt2)4's C bonded to 2 H, N and C, in eV", "methods_and_checks": ["Plane-wave PAW DFT in VASP 6.6.1, as the difference of total energies with and without a core hole, corrected on a surface for the hole's periodic images. Each functional takes the same structure, which r²SCAN+rVV10 in our DFT code relaxed, mostly from a learned potential's proposal. Each element's binding energies are tied to one measured line, so the functionals' agreement on their size shows little, and it's their changes between members that test them. The runs have a frozen core, and on our test molecules r²SCAN's 2p shifts of Al, Si, P and S were on average 6 to 7% larger than all-electron PySCF's, by up to 0.6 eV, and some metals' were off by as large a share or more. A small shift whose initial- and final-state parts nearly cancel can be off by a larger one. A member with unlike atoms of an element gives the sort that its note names. Unless the quantity names an element, that atom can be of another element from one member to the next, as the one that binds comes first. Outside metals each face has its own zero, its vacuum level, so a change of binding energy between faces includes that of their potentials, and spectra wouldn't show it as it stands. Members can differ in their site and coverage, and their own records have the known errors."], "members": [{"member": "hydroxylated α-Al₂O₃(0001), with 15.3 bridging OH per nm²", "note": "1s of C in Hf(NEt2)4 (which has no bond to the surface), bonded to 2 H, N and C; counted from free Hf(NEt2)4's C bonded to 2 H, N and C (the mean of 8 such atoms, at 290.67 eV in r²SCAN, which lie from 290.57 to 290.90); its sort is unchecked against measurements", "r²SCAN": -0.74, "HSE06": -0.74, "PBEsol": -0.78}, {"member": "α-cristobalite SiO₂(101) with 4.9 single silanols per nm²", "note": "1s of C in Hf(NEt2)4 (which has no bond to the surface), bonded to 2 H, N and C; counted from free Hf(NEt2)4's C bonded to 2 H, N and C (the mean of 8 such atoms, at 290.67 eV in r²SCAN, which lie from 290.57 to 290.90); its sort is unchecked against measurements", "r²SCAN": 0.33, "HSE06": 0.34, "PBEsol": 0.31}, {"member": "hydroxylated monoclinic HfO₂(-111), with 2.3 terminal OH and 2.3 bridging OH per nm²", "note": "1s of C in Hf(NEt2)4, bonded to 2 H, N and C; counted from free Hf(NEt2)4's C bonded to 2 H, N and C (the mean of 8 such atoms, at 290.67 eV in r²SCAN, which lie from 290.57 to 290.90); its sort is unchecked against measurements", "r²SCAN": -0.45, "HSE06": -0.49, "PBEsol": -0.48}], "agreement": {"margin": 0.1, "all methods": {"on_each_member's_sign": {"agree": 3, "disagree": 0}, "on_each_pair's_order": {"agree": 3, "disagree": 0}}, "HSE06 against r²SCAN": {"on_each_member's_sign": {"agree": 3, "disagree": 0}, "on_each_pair's_order": {"agree": 3, "disagree": 0}, "mean_difference": -0.01, "mean_absolute_difference_as_percent_of_the_mean_size": 3.3, "mean_absolute_difference_in_changes_between_members_as_percent_of_their_mean_size": 4.7}, "PBEsol against r²SCAN": {"on_each_member's_sign": {"agree": 3, "disagree": 0}, "on_each_pair's_order": {"agree": 3, "disagree": 0}, "mean_difference": -0.03, "mean_absolute_difference_as_percent_of_the_mean_size": 5.9, "mean_absolute_difference_in_changes_between_members_as_percent_of_their_mean_size": 1.9}}}, {"quantity": "shift from free Hf(NEt2)4's C bonded to 3 H and C, in eV", "methods_and_checks": ["Plane-wave PAW DFT in VASP 6.6.1, as the difference of total energies with and without a core hole, corrected on a surface for the hole's periodic images. Each functional takes the same structure, which r²SCAN+rVV10 in our DFT code relaxed, mostly from a learned potential's proposal. Each element's binding energies are tied to one measured line, so the functionals' agreement on their size shows little, and it's their changes between members that test them. The runs have a frozen core, and on our test molecules r²SCAN's 2p shifts of Al, Si, P and S were on average 6 to 7% larger than all-electron PySCF's, by up to 0.6 eV, and some metals' were off by as large a share or more. A small shift whose initial- and final-state parts nearly cancel can be off by a larger one. A member with unlike atoms of an element gives the sort that its note names. Unless the quantity names an element, that atom can be of another element from one member to the next, as the one that binds comes first. Outside metals each face has its own zero, its vacuum level, so a change of binding energy between faces includes that of their potentials, and spectra wouldn't show it as it stands. Members can differ in their site and coverage, and their own records have the known errors."], "members": [{"member": "hydroxylated α-Al₂O₃(0001), with 15.3 bridging OH per nm²", "note": "1s of C in Hf(NEt2)4 (which has no bond to the surface), bonded to 3 H and C; counted from free Hf(NEt2)4's C bonded to 3 H and C; its sort is unchecked against measurements", "r²SCAN": -0.78, "HSE06": -0.78, "PBEsol": -0.79}, {"member": "α-cristobalite SiO₂(101) with 4.9 single silanols per nm²", "note": "1s of C in Hf(NEt2)4 (which has no bond to the surface), bonded to 3 H and C; counted from free Hf(NEt2)4's C bonded to 3 H and C; its sort is unchecked against measurements", "r²SCAN": 0.24, "HSE06": 0.24, "PBEsol": 0.23}, {"member": "hydroxylated monoclinic HfO₂(-111), with 2.3 terminal OH and 2.3 bridging OH per nm²", "note": "1s of C in Hf(NEt2)4, bonded to 3 H and C; the mean of 7 at -0.77 and 1 at -0.25 in r²SCAN; counted from free Hf(NEt2)4's C bonded to 3 H and C; its sort is unchecked against measurements", "r²SCAN": -0.7, "HSE06": -0.72, "PBEsol": -0.71}], "agreement": {"margin": 0.1, "all methods": {"on_each_member's_sign": {"agree": 3, "disagree": 0}, "on_each_pair's_order": {"agree": 2, "disagree": 0, "too_close_to_tell": 1}}, "HSE06 against r²SCAN": {"on_each_member's_sign": {"agree": 3, "disagree": 0}, "on_each_pair's_order": {"agree": 2, "disagree": 0, "too_close_to_tell": 1}, "mean_difference": -0.00667, "mean_absolute_difference_as_percent_of_the_mean_size": 1.2, "mean_absolute_difference_in_changes_between_members_as_percent_of_their_mean_size": 2.0}, "PBEsol against r²SCAN": {"on_each_member's_sign": {"agree": 3, "disagree": 0}, "on_each_pair's_order": {"agree": 2, "disagree": 0, "too_close_to_tell": 1}, "mean_difference": -0.01, "mean_absolute_difference_as_percent_of_the_mean_size": 1.7, "mean_absolute_difference_in_changes_between_members_as_percent_of_their_mean_size": 0.0}}}]}